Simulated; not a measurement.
{"formula": "As2Te3", "space_group": "C2/m", "property": "point defect", "of": {"defect": "As vacancy", "site": ["As", "4i", 0.1179, 0, 0.4386]}, "method": {"name": "HSE06 supercell at one k-point, with the atoms relaxed from where r²SCAN+rVV10 left them after a search in PBEsol, and corrected for its size, with r²SCAN+rVV10's changes of energy in a larger supercell of 100 atoms", "program": "VASP 6.6.1, with our DFT code for the band gap and the permittivities, and pydefect 0.10.1 for the correction", "known_error": "This sort of defect wasn't checked systematically, but donors' levels deeper than 0.1 eV were 0.3 eV from measured ones on average, and anion vacancies' 0.5 eV; those tests had no larger supercell and no relaxation in the hybrid."}, "notes": ["The remaining notes are on the crystal's structure and ground state.", "Without spin–orbit coupling, a narrow gap in r²SCAN+rVV10 of a compound of Sb, Te, Hg or Tl can be too wide as well as too narrow.", "With spin–orbit coupling a gap in r²SCAN+rVV10 is usually too narrow, so it needn't be nearer the real one than the gap without."], "caution": "Some of these results are doubtful; see the notes after them.", "values": {"host_band_gap_eV": 0.74, "stable_charges": [1, -3], "transition_levels": [{"charges": "+1/-3", "above_valence_band_eV": 0.5, "below_conduction_band_eV": 0.24}]}, "structure": {"cell": {"a": 14.624, "b": 4.022, "c": 9.994, "beta": 94.77}, "sites": [["As", "4i", 0.1179, 0, 0.4386], ["As", "4i", 0.295, 0, 0.8586], ["Te", "4i", 0.1284, 0, 0.9681], ["Te", "4i", 0.2787, 0, 0.336], ["Te", "4i", 0.465, 0, 0.712]], "relaxed_in": "r²SCAN+rVV10", "starting_structure": "a measured one from the Crystallography Open Database"}, "ground_state": {"method": "r²SCAN+rVV10", "program": "our DFT code", "energy_above_hull_meV_per_atom": 0, "magnetic_order": "none"}, "notes_on_the_results": {"notes": ["From another starting structure this defect rearranged the whole cell, so a lower form exists, its energies are upper limits, and its levels may be wrong.", "Charges from +3 to −3 were calculated, in a supercell of 50 atoms whose images lie 10.0 Å apart. There, at one mean-value k-point, away from Γ, VASP relaxed 75 defect structures with PBEsol, and then, with r²SCAN+rVV10, the best at each charge that the defect held. A relaxation stops, often at its first step in the second functional, once it is predicted to gain under 4 meV more in the first or 8 meV in the second, and that gain is counted. One that runs out of steps may have up to 50 meV left. The size correction (after Kumagai and Oba) uses a static permittivity of 21 to 137 by axis. Each of two sites of As had its own search through the charges. The numbers here are for the site As1, on which the defect costs least in r²SCAN+rVV10, to within 0.1 eV, in mid-gap.", "VASP then relaxed the perfect cell and six of the defect's structures in HSE06, on the same lattice but without dispersion forces. The perfect cell's atoms moved by up to 0.05 Å, which gained 0.10 eV, and the defect's structures were given the same moves beforehand. The valence-band top is the perfect cell's highest level, moved by r²SCAN's step from its k-point to the true top. The gap of 0.74 eV is HSE06's by our DFT code on r²SCAN's structure, less the 0.02 eV by which relaxing narrowed it at the cell's k-point. These values leave out spin–orbit coupling, which narrows the ground state's gap by 0.14 eV.", "With r²SCAN+rVV10, VASP also relaxed the states that are stable or nearly so in a larger supercell, of 100 atoms whose images lie 14.6 Å apart, and corrected them likewise. That changed their energies by +0.27 eV at +3, +0.15 eV at +1, +0.51 eV at 0, +0.35 eV at −1, +0.16 eV at −2 and +0.33 eV at −3. HSE06 wasn't run in that cell, and its energies at those charges are given the same changes.", "As the Fermi level rises through the gap, the defect's charge goes from +1 to −3. (+1/−3) lies 0.50 eV above the valence-band top and 0.24 eV below the conduction-band bottom. It takes more than one electron at once (negative U), and there the charge 0 lies 0.24 eV higher by a hydrogen-like estimate, −1 lies 0.42 eV higher and −2 lies 0.21 eV higher.", "Counting from the valence-band top, the study from r²SCAN+rVV10's energies, in HSE06's gap of 0.76 eV on r²SCAN's structure, has (+1/−3) at 0.40 eV.", "At a charge of −3, its 3 nearest Te (at first 2.62 to 2.72 Å away) move by up to 0.1 Å outwards and 0.6 Å inwards. At a charge of +1, one Te atom nearby moves 2.4 Å, into the empty site, and then has 2 Te at 2.73 to 2.77 Å.", "At a charge of +3 it can rearrange, but the best such structure that was found misses being stable by 0.17 eV where it comes nearest: one Te atom nearby moves 3.4 Å, into the empty site, and then has 4 Te at 2.76 to 3.25 Å.", "The defect's own relaxation in HSE06 gained 0.08 eV at +3, 0.24 eV at +1, 0.06 eV at 0, 0.05 eV at −1, 0.17 eV at −2 and 0.11 eV at −3.", "The following capture's numbers are only for information, and aren't settled, since one of its two states isn't counted as stable. At a charge of −2 the defect can capture an electron from the conduction-band bottom, which frees 0.44 eV. The atoms then move, by 6.3 amu^½ Å in mass-weighted distance, and give 0.26 eV to phonons, so the emission peaks at 0.19 eV. Of that relaxation, 0.06 eV is the correction for the cell's size, mostly for the ions' polarisation beyond it. The motion and its forces are only those within the cell. By the forces that set off that motion, the phonons' mean energy is 13 meV, and so the Huang–Rhys factor is 19. That makes the band 0.14 eV wide at half its height in the cold, and 0.28 eV at 300 K. The two states' parabolas cross 0.03 eV up, which is the classical barrier to capture without light. Any error in HSE06's gap passes into these energies. This capture is at the level (−2/−3), 0.30 eV above the valence-band top and 0.44 eV below the conduction-band bottom. That isn't among the levels above, since the state at a charge of −2 misses being stable by 0.21 eV where it comes nearest. In that state, with one unpaired electron and 45% of the atoms' spin on two Te, its 3 nearest Te (at first 2.62 to 2.72 Å away) move by up to 0.4 Å outwards and 0.6 Å inwards, and two Te have formed a bond of 3.28 Å.", "At a charge of +3, +2, +1, 0 and −1 at least one starting structure didn't settle, or rearranged the whole cell, and is left out. At a charge of −1 or above, the vacancy's holes can bond the anions around it in many ways. So further starting structures brought those anions together, or moved one towards the empty site. The most promising new structures, if any, were also relaxed in r²SCAN+rVV10, and count where it finds them clearly lower. A still lower one isn't ruled out. That near the conduction-band bottom, and at so high a charge, (+1/−3) may not lie in the gap at all, given the error of the correction for the cell's size.", "The levels on the other site are only for information, and are from r²SCAN+rVV10's energies in the first supercell, counted from HSE06's valence-band top. On As2 it costs 0.21 eV more in mid-gap, and has (+1/−1) at 0.33 eV, though that isn't settled. On As2 the levels aren't settled, since at a charge of −1 and −3 the whole cell rearranged. Started from the same rearrangement, the perfect supercell gains nothing that matters in PBEsol, so the rearrangement is the defect's own, and reaches too far for this cell. So a lower state on another site may have been missed.", "At a charge of 0 the larger supercell changed the energy by far more than is usual, so the two cells may have relaxed to different structures, and the energies and levels there are less sure. Only the nearest neighbours are listed, so longer bonds may be left out. An element's sites are numbered in the order in which the structure lists them."]}, "run_times": {"this_property": ["Our DFT code, r²SCAN single point, 2 runs (10 atoms): 6 s (40 k-points) and 16 s (120 k-points) on 4 vCPUs.", "Our DFT code, r²SCAN single point with band energies, 2 runs (10 atoms, 96 k-points): 3 s (bands at 26 k-points) and 3 s (bands at 141 k-points) on one H100 GPU.", "Our DFT code, r²SCAN single point with band energies, 2 runs (10 atoms, 96 k-points): 7 s (bands at 86 k-points) and 7 s (bands at 70 k-points) on 16 vCPUs (AMD EPYC).", "Our DFT code, r²SCAN single point with band energies (10 atoms, 81 k-points, bands at 4 k-points): 10 s on 4 vCPUs (Intel Xeon 6975P-C).", "Our DFT code, HSE06 single point with band energies (10 atoms, 60 k-points, bands at 12 k-points): 4.5 min on 16 vCPUs (AMD EPYC).", "Our DFT code, r²SCAN DFPT Γ-point phonons, permittivity and Born charges with their ground state (10 atoms, 120 k-points, 1,120-point k-mesh for the density and further k-points of its own for the field's response): 12 s on one H100 GPU.", "pydefect, finite-size charge corrections, 99 runs: 2 to 4 s each on 4 vCPUs, summing to 4.3 min.", "Its runs, timed or not, include those on the perfect crystal, and the semilocal search for the defect's structures."]}}